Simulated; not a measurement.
{"formula": "RaHgO2", "space_group": "R-3m", "property": "refractive index and optical absorption", "method": {"name": "r²SCAN+rVV10 by independent particles, moved to HSE06's gap, without excitons, local fields, phonons or spin–orbit coupling", "program": "dft", "known_error": "In our tests on 54 crystals with direct gaps over 1.2 eV, it missed the refractive index measured below the gap by 3% on average, while Abbe numbers were about a quarter too high, and absorption near the edge was often only half the measured."}, "notes": ["If p, d or f levels of Hg form a band edge, spin–orbit coupling mixes them, which can brighten a weak or forbidden transition, though not one that parity forbids, and can shrink the spread between polarisations.", "The onsets share the error of HSE06's gap. In our tests on 150 semiconductors to which it gave 1 to 4 eV, HSE06 missed the measured gap by 0.3 eV on average, and was up to about 1 eV too narrow in ionic ones.", "Coordinates of k are in the reciprocal axes of the conventional cell.", "The remaining notes are on the crystal's structure and ground state.", "Nearly all the compounds of Ra from which the hull is built are copies of like elements' compounds, so a missing competing phase is likelier than usual.", "The gap in r²SCAN+rVV10 is typically 20 to 30% too narrow, by our tests."], "caution": "Some of these results are doubtful; see the notes after them.", "values": {"refractive_index_at_long_wavelengths": 1.88, "electronic_permittivity": 3.55, "refractive_index_at_589_nm": 1.93, "refractive_index_at_589_nm_by_polarisation": {"across c": 1.83, "along c": 2.13}, "birefringence_at_long_wavelengths": 0.274, "birefringence_at_589_nm": 0.309, "abbe_number": 23, "onset_of_direct_absorption_at_1_per_μm_eV": 3.97, "onset_above_band_gap_eV": 0.33, "onset_of_direct_absorption_at_10_per_μm_eV": 4.4, "direct_absorption_at_589_nm_per_μm": 0, "efficiency_of_an_ideal_solar_cell_0.5_μm_thick_by_direct_absorption_percent": 0.0}, "structure": {"cell": {"a": 4.225, "c": 19.575}, "sites": [["Ra", "3a", 0, 0, 0], ["Hg", "3b", 0, 0, 0.5], ["O", "6c", 0, 0, 0.3998]], "relaxed_in": "r²SCAN+rVV10", "starting_structure": "a guess, made by putting other elements into another crystal's structure, with its cell estimated from like compounds, by learned potentials and a fit to DFT's volumes"}, "ground_state": {"method": "r²SCAN+rVV10", "program": "dft", "energy_above_hull_meV_per_atom": 0, "magnetic_order": "none"}, "notes_on_the_results": {"notes": ["Every transition is moved up by 0.99 eV, which makes the least direct gap 3.91 eV, as in HSE06. The band gap in HSE06 is 3.64 eV, and without phonons nothing is absorbed between the two.", "The transition across r²SCAN+rVV10's least direct gap, at the zone-boundary point k = (0.5, 0, 0.5), is forbidden or nearly so: its Kane energy 2|p|²/m is under 0.01 eV. The first transition at that point whose mean Kane energy is 1 eV or more lies 2.86 eV higher.", "Some polarisation reaches 1 per μm at 3.95 eV, and at 4.31 eV all of them do, a spread of 0.36 eV. By axis, it is first reached at 4.31 eV across c and 3.95 eV along c.", "Up to 11 eV, the mean ε₂, smoothed by 0.1 eV, has peaks of 2.2 at 5.0 eV, 3.3 at 6.4 eV, 5.9 at 7.3 eV and 2.2 at 10.3 eV.", "Spin–orbit coupling, which is left out, narrows the least direct gap by 0.21 eV, and may move the onsets by as much."]}, "run_times": {"this_property": ["HSE06 single point with band energies (4 atoms, 108 k-points, bands at 3 k-points): 15 s on 16 vCPUs (AMD EPYC).", "r²SCAN+rVV10 single point with independent-particle optics, 2 runs (4 atoms, 196 k-points): 14 s (1 k-point for the optics, 14 empty bands) and 2.9 min (25 empty bands, k·p interpolation between the k-points) on 4 vCPUs (AMD EPYC).", "Together these used 16 vCPU-minutes."]}}